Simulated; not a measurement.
{"formula": "C6H8CaO7", "space_group": "C2/m", "property": "electric field gradients and quadrupole couplings", "method": {"name": "r²SCAN+rVV10", "program": "dft", "known_error": "In our tests on 74 crystals, 83 quadrupole couplings of various elements lay typically 10% from the measured ones, and within 25% four times in five, though small ones can be far off."}, "notes": ["The gradients are for atoms at rest. Vzz is the tensor's principal value of largest size. A coupling is the size of eQVzz/h, for the isotope's tabulated quadrupole moment Q (Stone, IAEA, INDC(NDS)-0833, 2021). A site's number counts its element's sites in the structure's order.", "Our tests had no ²H. Where water or a CH₃, NH₃ or NH₄ group turns, a measured coupling is an average, and can be far smaller.", "The remaining notes are on the crystal's structure and ground state.", "The gap in r²SCAN+rVV10 is typically 20 to 30% too narrow, by our tests."], "caution": "Some of these results are doubtful; see the notes after them.", "structure": {"cell": {"a": 14.015, "b": 7.235, "c": 8.64, "beta": 107.43}, "sites": [["Ca", "4i", 0.2253, 0, 0.0886], ["H", "4g", 0, 0.1502, 0], ["H", "4h", 0, 0.1496, 0.5], ["H", "4i", 0.055, 0, 0.2539], ["H", "4i", 0.1626, 0, 0.3838], ["H", "8j", 0.1183, 0.1093, 0.7702], ["H", "8j", 0.2359, 0.1068, 0.6391], ["C", "4g", 0, 0.2992, 0], ["C", "4h", 0, 0.2994, 0.5], ["C", "8j", 0.0806, 0.3945, 0.6028], ["C", "8j", 0.0895, 0.3945, 0.0262], ["O", "4i", 0.098, 0, 0.8206], ["O", "4i", 0.1261, 0, 0.2669], ["O", "4i", 0.2449, 0, 0.577], ["O", "8j", 0.1553, 0.3183, 0.7023], ["O", "8j", 0.1739, 0.3194, 0.0486]], "relaxed_in": "r²SCAN+rVV10", "starting_structure": "a measured one from the Crystallography Open Database"}, "values": {"sites": {"Ca": {"Vzz_1e21_V_per_m2": 1.36, "asymmetry": 0.49, "isotope": "43Ca", "quadrupole_coupling_size_MHz": 1.34, "highest_NQR_line_MHz": 0.28}, "H1": {"Vzz_1e21_V_per_m2": 3.02, "asymmetry": 0.1, "isotope": "2H", "quadrupole_coupling_size_MHz": 0.209, "highest_NQR_line_MHz": 0.162}, "H2": {"Vzz_1e21_V_per_m2": 2.97, "asymmetry": 0.1, "isotope": "2H", "quadrupole_coupling_size_MHz": 0.205, "highest_NQR_line_MHz": 0.159}, "H3": {"Vzz_1e21_V_per_m2": 3.91, "asymmetry": 0.13, "isotope": "2H", "quadrupole_coupling_size_MHz": 0.27, "highest_NQR_line_MHz": 0.211}, "H4": {"Vzz_1e21_V_per_m2": 3.17, "asymmetry": 0.15, "isotope": "2H", "quadrupole_coupling_size_MHz": 0.219, "highest_NQR_line_MHz": 0.172}, "H5": {"Vzz_1e21_V_per_m2": 3.26, "asymmetry": 0.1, "isotope": "2H", "quadrupole_coupling_size_MHz": 0.225, "highest_NQR_line_MHz": 0.175}, "H6": {"Vzz_1e21_V_per_m2": 4.01, "asymmetry": 0.12, "isotope": "2H", "quadrupole_coupling_size_MHz": 0.277, "highest_NQR_line_MHz": 0.217}, "C1": {"Vzz_1e21_V_per_m2": 0.64, "asymmetry": 0.46}, "C2": {"Vzz_1e21_V_per_m2": -0.48, "asymmetry": 0.51}, "C3": {"Vzz_1e21_V_per_m2": 4.09, "asymmetry": 0.62}, "C4": {"Vzz_1e21_V_per_m2": 4.06, "asymmetry": 0.62}, "O1": {"Vzz_1e21_V_per_m2": -11.9, "asymmetry": 0.94, "Vzz_axis": "at 89° to the line to its nearest atom, an H", "isotope": "17O", "quadrupole_coupling_size_MHz": 7.36, "highest_NQR_line_MHz": 1.96}, "O2": {"Vzz_1e21_V_per_m2": -14.3, "asymmetry": 0.79, "Vzz_axis": "along b", "isotope": "17O", "quadrupole_coupling_size_MHz": 8.84, "highest_NQR_line_MHz": 2.42}, "O3": {"Vzz_1e21_V_per_m2": -14.6, "asymmetry": 0.83, "Vzz_axis": "at 87° to the line to its nearest atom, an H", "isotope": "17O", "quadrupole_coupling_size_MHz": 9.02, "highest_NQR_line_MHz": 2.45}, "O4": {"Vzz_1e21_V_per_m2": -13.4, "asymmetry": 0.47, "Vzz_axis": "at 89° to its shortest bond (to C)", "isotope": "17O", "quadrupole_coupling_size_MHz": 8.28, "highest_NQR_line_MHz": 2.39}, "O5": {"Vzz_1e21_V_per_m2": -13.9, "asymmetry": 0.41, "Vzz_axis": "at 89° to its shortest bond (to C)", "isotope": "17O", "quadrupole_coupling_size_MHz": 8.63, "highest_NQR_line_MHz": 2.51}}}, "ground_state": {"method": "r²SCAN+rVV10", "program": "dft", "energy_above_hull_meV_per_atom": 164, "magnetic_order": "none"}, "notes_on_the_results": {"notes": ["By Löwdin's projections, O2's p orbital along the axis of Vzz holds 1.95 electrons, and the two across it 1.57 each on average; O3's p orbital along the axis of Vzz holds 1.94 electrons, and the two across it 1.56 each on average; O5's p orbital along the axis of Vzz holds 1.83 electrons, and the two across it 1.49 each on average. These counts move charge from anions to cations, so they compare only between sites with like neighbours, and to about 0.03 electron. In our tests such counts followed large changes of a gradient, but not always those of about 10%.", "Where the asymmetry is near 1, Vzz's sign and axis say little."]}, "run_times": {"this_property": ["r²SCAN+rVV10 single point with electric field gradients (44 atoms, 100 k-points): 23 s on 16 vCPUs (AMD EPYC).", "r²SCAN+rVV10 single point (44 atoms, 100 k-points): 21 s on 16 vCPUs (AMD EPYC).", "Together these used 12 vCPU-minutes."]}}